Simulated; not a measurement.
{"material": "monolayer SnS₂ on Bi(0001)", "family": "contacts to monolayer semiconductors", "design": {"channel": "SnS2", "contact": "Bi", "face": null}, "system": "monolayer SnS₂ on Bi(0001)", "channel": "SnS₂", "contact": "Bi", "contact_structure": "arsenic type", "contact_face": "(0001)", "method": "One unstrained sheet on a slab of the contact, relaxed in r²SCAN+rVV10 by our DFT code, with 0.1 eV of Gaussian smearing, from a structure that the learned potential PET-MAD had chosen and relaxed. The free sheet's HSE06 band edges, with spin–orbit shifts from r²SCAN in VASP, are placed by the electrostatic potential at the sheet's innermost atoms. The values are the cells' weighted mean.", "check_against_measurements": {"summary": "Against published spectra of 18 monolayers on clean conductors (such as those of Bruix et al.), hole barriers were 0.20 eV off (root mean square, and 0.64 at worst), and the change from one channel to another 0.13 eV off, while three monolayer transistors' electron barriers (Xing et al. and Liu et al.) were 0.16 to 0.63 eV under the calculated ones. The change from one contact to another is much less sure: in those spectra it was 0.23 eV off, no better than predicting no change (0.20), and in devices, mostly of thicker flakes that were calculated as one sheet, it was 0.34 eV off against 0.42, a gain that rests on one laboratory's series, with only 5 of 14 large calculated changes measured at half their size or more. One more measured contact gave no result, as its relaxation didn't settle. A later comparison, with one spectrum each of MoSSe, WSSe, PtTe₂, phosphorene, arsenene and PbI₂ (such as that of Sakano et al.), was worse: their hole barriers were 0.38 eV off (0.73 for phosphorene), and a change of channel 0.41 eV, against 0.73 for predicting none. Beyond those, only the dichalcogenides of Mo and W, PtSe₂, InSe and GaSe were compared. The other properties, the metallic compounds and most of the other contacts weren't.", "properties": {"electron barrier": {"bar": "missed, with an error of 0.23 eV in a change of contact in spectra, against 0.20 for predicting no change, though it met the bar in devices and, over all the spectra, for a change of channel", "least_change_taken_as_resolved": "0.45 eV"}, "hole barrier": {"bar": "missed, with an error of 0.23 eV in a change of contact in spectra, against 0.20 for predicting no change, though it met the bar in devices and, over all the spectra, for a change of channel", "least_change_taken_as_resolved": "0.45 eV"}}, "failed": {"a barrier's change between two contacts, against spectra": "an error in a change of 0.23 eV, against a bar of 0.40 and 0.20 for predicting no change, though it beat that against devices"}}, "limits": "This is an ideal, clean and static contact to an undoped sheet, unlike a metal that is evaporated straight onto one. The free sheet's edges are moved rigidly, which leaves out the contact's screening of the gap and the mixing of their states. Barriers read from transistors can be far lower. Only pure Fe, Co and Ni have spin, and no charge density wave is looked for, though a contact's free top layer can relax into one. The sheet can shift one thin slab's work function by up to about 0.3 eV.", "definitions": "The electron barrier is the sheet's conduction edge less the Fermi level, and the hole barrier the Fermi level less its valence edge. The spacing is between the two facing planes of atoms. The work of separation parts the two without letting either relax.", "free_sheet": {"structure": "1T", "lattice_A": [3.655, 3.655], "ionisation_energy_eV": 7.399, "electron_affinity_eV": 4.935}, "values": {"electron_barrier_eV": 0.193, "hole_barrier_eV": 2.271, "work_function_of_slab_underside_eV": 3.991, "vacuum_level_change_on_adding_sheet_eV": 1.142, "rigid_work_of_separation_J_per_m2": 0.314, "spacing_between_outer_planes_A": 3.171}, "cells": [{"contact_thickness": "6 planes", "contact_strains": [-0.028, -0.028], "area_A2": 150.42, "weight": 0.5, "values": {"electron_barrier_eV": 0.192, "hole_barrier_eV": 2.271, "work_function_of_slab_underside_eV": 4.025, "vacuum_level_change_on_adding_sheet_eV": 1.107, "rigid_work_of_separation_J_per_m2": 0.309, "spacing_between_outer_planes_A": 3.163}, "largest_force_eV_per_A": 0.028, "structure_from_learned_potential": {"cell_A": [[-3.655, 12.662, 0.0], [-9.138, -9.496, 0.0], [0.0, 0.0, 30.556]], "symbols": ["Sn", "S", "S", "Sn", "S", "S", "Sn", "S", "S", "Sn", "S", "S", "Sn", "S", "S", "Sn", "S", "S", "Sn", "S", "S", "Sn", "S", "S", "Sn", "S", "S", "Sn", "S", "S", "Sn", "S", "S", "Sn", "S", "S", "Sn", "S", "S", "Bi", "Bi", "Bi", "Bi", "Bi", "Bi", "Bi", "Bi", "Bi", "Bi", "Bi", "Bi", "Bi", "Bi", "Bi", "Bi", "Bi", "Bi", "Bi", "Bi", "Bi", "Bi", "Bi", "Bi", "Bi", "Bi", "Bi", "Bi", "Bi", "Bi", "Bi", "Bi", "Bi", "Bi", "Bi", "Bi", "Bi", "Bi", "Bi", "Bi", "Bi", "Bi", "Bi", "Bi", "Bi", "Bi", "Bi", "Bi", "Bi", "Bi", "Bi", "Bi", "Bi", "Bi"], "positions_A": [[-11.591, 1.2, 22.127], [-11.591, 3.358, 23.475], [-9.812, 2.225, 20.542], [-13.42, 4.359, 21.97], [-13.4, 6.473, 23.424], [-11.6, 5.407, 20.458], [-15.232, 7.525, 21.998], [-15.227, 9.602, 23.537], [-13.415, 8.642, 20.525], [-9.762, 4.363, 21.962], [-9.763, 6.474, 23.407], [-7.92, 5.404, 20.462], [-11.582, 7.532, 21.943], [-11.541, 9.62, 23.452], [-9.746, 8.588, 20.452], [-13.407, 10.702, 22.1], [-13.378, 12.823, 23.536], [-11.629, 11.767, 20.526], [-7.927, 7.521, 21.963], [-7.95, 9.628, 23.436], [-6.047, 8.553, 20.556], [-9.757, 10.699, 21.952], [-9.738, 12.806, 23.414], [-7.917, 11.724, 20.463], [-11.586, 13.869, 21.997], [-11.584, 15.98, 23.427], [-9.771, 14.917, 20.454], [-4.269, 7.52, 22.126], [-4.305, 9.649, 23.556], [-2.453, 8.591, 20.648], [-6.109, 10.686, 22.027], [-6.121, 12.826, 23.43], [-4.271, 11.696, 20.557], [-7.93, 13.857, 21.927], [-7.936, 15.949, 23.417], [-6.09, 14.919, 20.459], [-9.749, 17.02, 21.96], [-9.796, 19.1, 23.472], [-7.892, 18.115, 20.54], [-2.44, 8.434, 17.341], [-5.52, 5.289, 17.366], [-1.255, 4.192, 17.385], [-8.482, 2.098, 17.374], [-4.271, 1.069, 17.357], [0.027, 0.027, 17.369], [-7.306, -2.131, 17.375], [-6.715, 9.56, 17.373], [-9.746, 6.341, 17.425], [-10.308, 3.88, 15.731], [-4.264, 10.226, 15.705], [-9.122, -0.363, 15.704], [-7.338, 7.083, 15.728], [-3.069, 5.958, 15.704], [-7.942, -4.606, 15.735], [-6.081, 2.829, 15.679], [-1.827, 1.744, 15.692], [-4.898, -1.384, 15.686], [-10.966, 1.407, 13.049], [-4.874, 7.738, 13.049], [-9.747, -2.814, 13.049], [-7.92, 4.572, 13.049], [-3.655, 3.517, 13.049], [-8.529, -7.034, 13.049], [-6.701, 0.352, 13.049], [-2.437, -0.703, 13.049], [-5.483, -3.869, 13.049], [-6.092, -6.331, 11.38], [-9.138, -9.496, 11.38], [-8.529, 2.11, 11.38], [-3.046, -3.166, 11.38], [-2.437, 8.441, 11.38], [-7.31, -2.11, 11.38], [-5.483, 5.276, 11.38], [-1.218, 4.221, 11.38], [-4.264, 1.055, 11.38], [-10.356, 3.869, 8.674], [-4.264, 10.2, 8.674], [-9.138, -0.352, 8.674], [-7.31, 7.034, 8.674], [-3.046, 5.979, 8.674], [-7.92, -4.572, 8.674], [-6.092, 2.814, 8.674], [-1.828, 1.759, 8.674], [-4.874, -1.407, 8.674], [-5.483, -3.869, 7.0], [-8.529, -7.034, 7.0], [-7.92, 4.572, 7.0], [-2.437, -0.703, 7.0], [-10.966, 1.407, 7.0], [-6.701, 0.352, 7.0], [-4.874, 7.738, 7.0], [-9.747, -2.814, 7.0], [-3.655, 3.517, 7.0]]}, "structure_after_dft": {"cell_A": [[-3.655, 12.662, 0.0], [-9.138, -9.496, 0.0], [0.0, 0.0, 30.556]], "symbols": ["Sn", "S", "S", "Sn", "S", "S", "Sn", "S", "S", "Sn", "S", "S", "Sn", "S", "S", "Sn", "S", "S", "Sn", "S", "S", "Sn", "S", "S", "Sn", "S", "S", "Sn", "S", "S", "Sn", "S", "S", "Sn", "S", "S", "Sn", "S", "S", "Bi", "Bi", "Bi", "Bi", "Bi", "Bi", "Bi", "Bi", "Bi", "Bi", "Bi", "Bi", "Bi", "Bi", "Bi", "Bi", "Bi", "Bi", "Bi", "Bi", "Bi", "Bi", "Bi", "Bi", "Bi", "Bi", "Bi", "Bi", "Bi", "Bi", "Bi", "Bi", "Bi", "Bi", "Bi", "Bi", "Bi", "Bi", "Bi", "Bi", "Bi", "Bi", "Bi", "Bi", "Bi", "Bi", "Bi", "Bi", "Bi", "Bi", "Bi", "Bi", "Bi", "Bi"], "positions_A": [[-11.594, 1.197, 22.107], [-11.592, 3.36, 23.458], [-9.82, 2.226, 20.522], [-13.421, 4.356, 21.95], [-13.396, 6.471, 23.409], [-11.603, 5.409, 20.44], [-15.227, 7.526, 21.982], [-15.223, 9.599, 23.524], [-13.409, 8.648, 20.509], [-9.763, 4.362, 21.94], [-9.762, 6.471, 23.391], [-7.917, 5.406, 20.444], [-11.581, 7.533, 21.927], [-11.536, 9.62, 23.439], [-9.744, 8.588, 20.436], [-13.406, 10.704, 22.082], [-13.375, 12.824, 23.523], [-11.63, 11.773, 20.509], [-7.924, 7.518, 21.947], [-7.95, 9.625, 23.421], [-6.043, 8.545, 20.54], [-9.757, 10.7, 21.935], [-9.735, 12.806, 23.399], [-7.916, 11.72, 20.446], [-11.588, 13.87, 21.98], [-11.585, 15.982, 23.412], [-9.773, 14.92, 20.437], [-4.266, 7.519, 22.108], [-4.307, 9.649, 23.544], [-2.452, 8.594, 20.634], [-6.109, 10.681, 22.01], [-6.121, 12.826, 23.416], [-4.276, 11.69, 20.539], [-7.93, 13.856, 21.908], [-7.934, 15.946, 23.404], [-6.088, 14.923, 20.441], [-9.746, 17.02, 21.944], [-9.796, 19.096, 23.46], [-7.884, 18.117, 20.524], [-2.439, 8.432, 17.264], [-5.522, 5.279, 17.326], [-1.261, 4.185, 17.34], [-8.468, 2.09, 17.334], [-4.265, 1.069, 17.334], [0.033, 0.038, 17.326], [-7.301, -2.136, 17.335], [-6.718, 9.57, 17.33], [-9.744, 6.343, 17.391], [-10.294, 3.885, 15.691], [-4.269, 10.243, 15.655], [-9.105, -0.361, 15.65], [-7.337, 7.085, 15.691], [-3.075, 5.945, 15.648], [-7.94, -4.609, 15.694], [-6.07, 2.822, 15.631], [-1.831, 1.741, 15.64], [-4.9, -1.374, 15.64], [-10.966, 1.407, 13.035], [-4.874, 7.738, 13.035], [-9.747, -2.814, 13.035], [-7.92, 4.572, 13.035], [-3.655, 3.517, 13.035], [-8.529, -7.034, 13.035], [-6.701, 0.352, 13.035], [-2.437, -0.703, 13.035], [-5.483, -3.869, 13.035], [-6.092, -6.331, 11.38], [-9.138, -9.496, 11.38], [-8.529, 2.11, 11.38], [-3.046, -3.166, 11.38], [-2.437, 8.441, 11.38], [-7.31, -2.11, 11.38], [-5.483, 5.276, 11.38], [-1.218, 4.221, 11.38], [-4.264, 1.055, 11.38], [-10.356, 3.869, 8.756], [-4.264, 10.2, 8.756], [-9.138, -0.352, 8.756], [-7.31, 7.034, 8.756], [-3.046, 5.979, 8.756], [-7.92, -4.572, 8.756], [-6.092, 2.814, 8.756], [-1.828, 1.759, 8.756], [-4.874, -1.407, 8.756], [-5.483, -3.869, 7.093], [-8.529, -7.034, 7.093], [-7.92, 4.572, 7.093], [-2.437, -0.703, 7.093], [-10.966, 1.407, 7.093], [-6.701, 0.352, 7.093], [-4.874, 7.738, 7.093], [-9.747, -2.814, 7.093], [-3.655, 3.517, 7.093]]}}, {"contact_thickness": "8 planes", "contact_strains": [-0.028, -0.028], "area_A2": 150.42, "weight": 0.5, "values": {"electron_barrier_eV": 0.193, "hole_barrier_eV": 2.27, "work_function_of_slab_underside_eV": 3.956, "vacuum_level_change_on_adding_sheet_eV": 1.176, "rigid_work_of_separation_J_per_m2": 0.319, "spacing_between_outer_planes_A": 3.18}, "largest_force_eV_per_A": 0.023, "structure_from_learned_potential": {"cell_A": [[-3.655, 12.662, 0.0], [-9.138, -9.496, 0.0], [0.0, 0.0, 34.877]], "symbols": ["Sn", "S", "S", "Sn", "S", "S", "Sn", "S", "S", "Sn", "S", "S", "Sn", "S", "S", "Sn", "S", "S", "Sn", "S", "S", "Sn", "S", "S", "Sn", "S", "S", "Sn", "S", "S", "Sn", "S", "S", "Sn", "S", "S", "Sn", "S", "S", "Bi", "Bi", "Bi", "Bi", "Bi", "Bi", "Bi", "Bi", "Bi", "Bi", "Bi", "Bi", "Bi", "Bi", "Bi", "Bi", "Bi", "Bi", "Bi", "Bi", "Bi", "Bi", "Bi", "Bi", "Bi", "Bi", "Bi", "Bi", "Bi", "Bi", "Bi", "Bi", "Bi", "Bi", "Bi", "Bi", "Bi", "Bi", "Bi", "Bi", "Bi", "Bi", "Bi", "Bi", "Bi", "Bi", "Bi", "Bi", "Bi", "Bi", "Bi", "Bi", "Bi", "Bi", "Bi", "Bi", "Bi", "Bi", "Bi", "Bi", "Bi", "Bi", "Bi", "Bi", "Bi", "Bi", "Bi", "Bi", "Bi", "Bi", "Bi", "Bi"], "positions_A": [[-11.593, 1.172, 26.449], [-11.593, 3.33, 27.798], [-9.816, 2.197, 24.865], [-13.419, 4.33, 26.291], [-13.397, 6.445, 27.748], [-11.6, 5.381, 24.782], [-15.228, 7.498, 26.324], [-15.225, 9.575, 27.861], [-13.411, 8.618, 24.852], [-9.762, 4.334, 26.284], [-9.76, 6.445, 27.73], [-7.918, 5.374, 24.785], [-11.58, 7.505, 26.268], [-11.539, 9.594, 27.779], [-9.744, 8.561, 24.777], [-13.405, 10.676, 26.425], [-13.378, 12.796, 27.862], [-11.628, 11.743, 24.851], [-7.924, 7.49, 26.283], [-7.946, 9.597, 27.757], [-6.044, 8.519, 24.875], [-9.755, 10.672, 26.277], [-9.736, 12.778, 27.738], [-7.918, 11.695, 24.786], [-11.586, 13.842, 26.323], [-11.586, 15.952, 27.751], [-9.77, 14.889, 24.78], [-4.267, 7.49, 26.447], [-4.306, 9.619, 27.877], [-2.451, 8.562, 24.972], [-6.108, 10.655, 26.345], [-6.119, 12.796, 27.752], [-4.272, 11.666, 24.877], [-7.929, 13.829, 26.251], [-7.935, 15.92, 27.741], [-6.088, 14.893, 24.783], [-9.747, 16.99, 26.284], [-9.794, 19.07, 27.795], [-7.886, 18.084, 24.864], [-2.438, 8.435, 21.666], [-5.522, 5.283, 21.697], [-1.249, 4.186, 21.71], [-8.479, 2.108, 21.702], [-4.272, 1.068, 21.69], [0.019, 0.038, 21.697], [-7.298, -2.132, 21.702], [-6.726, 9.557, 21.703], [-9.748, 6.342, 21.746], [-10.314, 3.88, 20.054], [-4.271, 10.23, 20.041], [-9.115, -0.357, 20.036], [-7.336, 7.078, 20.052], [-3.07, 5.954, 20.035], [-7.941, -4.602, 20.054], [-6.077, 2.827, 20.003], [-1.837, 1.745, 20.011], [-4.896, -1.38, 20.007], [-10.966, 1.407, 17.385], [-4.874, 7.738, 17.385], [-9.747, -2.814, 17.385], [-7.92, 4.572, 17.385], [-3.655, 3.517, 17.385], [-8.529, -7.034, 17.385], [-6.701, 0.352, 17.385], [-2.437, -0.703, 17.385], [-5.483, -3.869, 17.385], [-6.092, -6.331, 15.716], [-9.138, -9.496, 15.716], [-8.529, 2.11, 15.716], [-3.046, -3.166, 15.716], [-2.437, 8.441, 15.716], [-7.31, -2.11, 15.716], [-5.483, 5.276, 15.716], [-1.218, 4.221, 15.716], [-4.264, 1.055, 15.716], [-10.356, 3.869, 13.042], [-4.264, 10.2, 13.042], [-9.138, -0.352, 13.042], [-7.31, 7.034, 13.042], [-3.046, 5.979, 13.042], [-7.92, -4.572, 13.042], [-6.092, 2.814, 13.042], [-1.828, 1.759, 13.042], [-4.874, -1.407, 13.042], [-5.483, -3.869, 11.375], [-8.529, -7.034, 11.375], [-7.92, 4.572, 11.375], [-2.437, -0.703, 11.375], [-10.966, 1.407, 11.375], [-6.701, 0.352, 11.375], [-4.874, 7.738, 11.375], [-9.747, -2.814, 11.375], [-3.655, 3.517, 11.375], [-6.092, -6.331, 8.676], [-9.138, -9.496, 8.676], [-8.529, 2.11, 8.676], [-3.046, -3.166, 8.676], [-2.437, 8.441, 8.676], [-7.31, -2.11, 8.676], [-5.483, 5.276, 8.676], [-1.218, 4.221, 8.676], [-4.264, 1.055, 8.676], [-4.874, -1.407, 7.0], [-7.92, -4.572, 7.0], [-7.31, 7.034, 7.0], [-1.828, 1.759, 7.0], [-10.356, 3.869, 7.0], [-6.092, 2.814, 7.0], [-4.264, 10.2, 7.0], [-9.138, -0.352, 7.0], [-3.046, 5.979, 7.0]]}, "structure_after_dft": {"cell_A": [[-3.655, 12.662, 0.0], [-9.138, -9.496, 0.0], [0.0, 0.0, 34.877]], "symbols": ["Sn", "S", "S", "Sn", "S", "S", "Sn", "S", "S", "Sn", "S", "S", "Sn", "S", "S", "Sn", "S", "S", "Sn", "S", "S", "Sn", "S", "S", "Sn", "S", "S", "Sn", "S", "S", "Sn", "S", "S", "Sn", "S", "S", "Sn", "S", "S", "Bi", "Bi", "Bi", "Bi", "Bi", "Bi", "Bi", "Bi", "Bi", "Bi", "Bi", "Bi", "Bi", "Bi", "Bi", "Bi", "Bi", "Bi", "Bi", "Bi", "Bi", "Bi", "Bi", "Bi", "Bi", "Bi", "Bi", "Bi", "Bi", "Bi", "Bi", "Bi", "Bi", "Bi", "Bi", "Bi", "Bi", "Bi", "Bi", "Bi", "Bi", "Bi", "Bi", "Bi", "Bi", "Bi", "Bi", "Bi", "Bi", "Bi", "Bi", "Bi", "Bi", "Bi", "Bi", "Bi", "Bi", "Bi", "Bi", "Bi", "Bi", "Bi", "Bi", "Bi", "Bi", "Bi", "Bi", "Bi", "Bi", "Bi", "Bi", "Bi"], "positions_A": [[-11.592, 1.168, 26.426], [-11.591, 3.33, 27.781], [-9.815, 2.198, 24.845], [-13.419, 4.328, 26.272], [-13.395, 6.441, 27.735], [-11.599, 5.382, 24.764], [-15.226, 7.498, 26.306], [-15.225, 9.572, 27.845], [-13.408, 8.617, 24.834], [-9.762, 4.334, 26.265], [-9.759, 6.444, 27.717], [-7.917, 5.378, 24.767], [-11.579, 7.504, 26.255], [-11.536, 9.592, 27.766], [-9.746, 8.561, 24.761], [-13.405, 10.674, 26.406], [-13.376, 12.796, 27.846], [-11.628, 11.743, 24.834], [-7.924, 7.491, 26.269], [-7.947, 9.598, 27.743], [-6.045, 8.519, 24.856], [-9.756, 10.672, 26.261], [-9.734, 12.778, 27.725], [-7.916, 11.695, 24.768], [-11.586, 13.841, 26.305], [-11.584, 15.954, 27.737], [-9.772, 14.891, 24.761], [-4.266, 7.491, 26.424], [-4.306, 9.62, 27.86], [-2.448, 8.562, 24.952], [-6.107, 10.654, 26.327], [-6.119, 12.796, 27.737], [-4.271, 11.664, 24.857], [-7.928, 13.829, 26.232], [-7.933, 15.918, 27.728], [-6.086, 14.896, 24.764], [-9.745, 16.991, 26.268], [-9.793, 19.07, 27.78], [-7.884, 18.086, 24.845], [-2.439, 8.434, 21.567], [-5.52, 5.28, 21.633], [-1.262, 4.186, 21.643], [-8.471, 2.091, 21.639], [-4.265, 1.066, 21.641], [0.028, 0.036, 21.629], [-7.301, -2.135, 21.64], [-6.716, 9.567, 21.636], [-9.745, 6.341, 21.695], [-10.298, 3.883, 19.993], [-4.271, 10.242, 19.953], [-9.104, -0.36, 19.951], [-7.337, 7.083, 19.994], [-3.076, 5.946, 19.948], [-7.94, -4.609, 19.997], [-6.07, 2.822, 19.937], [-1.834, 1.742, 19.942], [-4.898, -1.376, 19.943], [-10.966, 1.407, 17.331], [-4.874, 7.738, 17.331], [-9.747, -2.814, 17.331], [-7.92, 4.572, 17.331], [-3.655, 3.517, 17.331], [-8.529, -7.034, 17.331], [-6.701, 0.352, 17.331], [-2.437, -0.703, 17.331], [-5.483, -3.869, 17.331], [-6.092, -6.331, 15.668], [-9.138, -9.496, 15.668], [-8.529, 2.11, 15.668], [-3.046, -3.166, 15.668], [-2.437, 8.441, 15.668], [-7.31, -2.11, 15.668], [-5.483, 5.276, 15.668], [-1.218, 4.221, 15.668], [-4.264, 1.055, 15.668], [-10.356, 3.869, 13.077], [-4.264, 10.2, 13.077], [-9.138, -0.352, 13.077], [-7.31, 7.034, 13.077], [-3.046, 5.979, 13.077], [-7.92, -4.572, 13.077], [-6.092, 2.814, 13.077], [-1.828, 1.759, 13.077], [-4.874, -1.407, 13.077], [-5.483, -3.869, 11.417], [-8.529, -7.034, 11.417], [-7.92, 4.572, 11.417], [-2.437, -0.703, 11.417], [-10.966, 1.407, 11.417], [-6.701, 0.352, 11.417], [-4.874, 7.738, 11.417], [-9.747, -2.814, 11.417], [-3.655, 3.517, 11.417], [-6.092, -6.331, 8.786], [-9.138, -9.496, 8.786], [-8.529, 2.11, 8.786], [-3.046, -3.166, 8.786], [-2.437, 8.441, 8.786], [-7.31, -2.11, 8.786], [-5.483, 5.276, 8.786], [-1.218, 4.221, 8.786], [-4.264, 1.055, 8.786], [-4.874, -1.407, 7.123], [-7.92, -4.572, 7.123], [-7.31, 7.034, 7.123], [-1.828, 1.759, 7.123], [-10.356, 3.869, 7.123], [-6.092, 2.814, 7.123], [-4.264, 10.2, 7.123], [-9.138, -0.352, 7.123], [-3.046, 5.979, 7.123]]}}], "notes_on_the_results": {"notes": ["in the slab's own method the sheet's conduction edge lies at −0.04 eV from the Fermi level, so with 0.1 eV of smearing electrons enter that band and hold the Fermi level there; the electron barrier uses HSE06's edge with its spin–orbit shift, which lies at +0.23 eV from that one"]}, "run_times": ["starting structure from the learned potential PET-MAD, 2 runs (93 to 111 atoms): 27 to 38 s each on 16 vCPUs (Intel Xeon).", "r²SCAN+rVV10 relaxation in our DFT code (93 atoms): 625 s on 16 vCPUs (AMD EPYC).", "r²SCAN+rVV10 single point in our DFT code, 2 runs (93 to 111 atoms): 145 to 324 s each on 60 vCPUs (AMD EPYC, Intel Xeon).", "r²SCAN+rVV10 single points on the whole and its two parts in our DFT code (93 atoms): 408 s on 16 vCPUs (AMD EPYC).", "r²SCAN+rVV10 relaxation in our DFT code (111 atoms): 312 s on 60 vCPUs (AMD EPYC).", "r²SCAN+rVV10 single points on the whole and its two parts in our DFT code (111 atoms): 177 s on 60 vCPUs (AMD EPYC)."]}